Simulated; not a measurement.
{"formula": "Ta2Pd9Al", "space_group": "P4/mmm", "property": "plasma frequency and Fermi velocity", "method": {"name": "r²SCAN", "program": "The DFT code and BoltzTraP2 26.3.1", "known_error": "In our tests on 28 metals, its plasma frequencies missed the measured ones by 13% in the median and were mostly too high, most of all in the magnets Fe and FeSn, at 1.7 and 2.6 times the measured."}, "notes": ["BoltzTraP2 interpolated the bands from 760 irreducible k-points. The sums over the Fermi surface are at 300 K, without spin–orbit coupling. The plasma frequency is Drude's, unscreened. All electrons are taken to have one mean free path λ, which isn't calculated. Correlations that make electrons heavier are left out."], "values": {"plasma_frequency_eV": 2.58, "rms_fermi_velocity_1e5_m_per_s": 2.49, "resistivity_times_mean_free_path_1e-16_ohm_m2": 21.7, "lowest_plasma_frequency_eV": 1.99, "highest_plasma_frequency_eV": 2.82, "resistivity_times_mean_free_path_along_best_axis_1e-16_ohm_m2": 17.6, "resistivity_times_mean_free_path_along_worst_axis_1e-16_ohm_m2": 39.9}, "structure": {"cell": {"a": 3.914, "c": 11.754}, "sites": [["Ta", "2g", 0, 0, 0.3266], ["Pd", "1c", 0.5, 0.5, 0], ["Pd", "2e", 0, 0.5, 0.5], ["Pd", "2h", 0.5, 0.5, 0.335], ["Pd", "4i", 0, 0.5, 0.1679], ["Al", "1a", 0, 0, 0]], "relaxed_in": "r²SCAN", "starting_structure": "a calculated one from the Alexandria database"}, "ground_state": {"method": "r²SCAN", "program": "dft", "energy_above_hull_meV_per_atom": 49, "magnetic_order": "none"}, "notes_on_the_results": {"notes": ["The plasma frequency is 2.82 eV in the ab plane and 1.99 along c, with a root mean square of 2.58. On their own k-mesh, these sums have 0.61 states per eV and atom at the Fermi level.", "The resistivity times λ is 17.6 × 10⁻¹⁶ Ω m² in the ab plane and 39.9 along c, with a harmonic mean of 21.7."]}, "run_times": {"this_property": ["r²SCAN single point with band energies (12 atoms, 256 k-points, bands at 56 k-points): 25 s on 4 vCPUs (Intel Xeon).", "r²SCAN single point with band energies, 6 runs (12 atoms, 256 k-points): from 12 s (bands at 300 k-points) to 57 s (bands at 760 k-points) on 16 vCPUs, summing to 3.2 min.", "BoltzTraP2, band interpolation and Boltzmann transport, 4 runs (12 atoms, 8 bands): from 4 s (56 irreducible k-points) to 8 s (760 irreducible k-points) on 4 vCPUs (Intel Xeon), summing to 25 s.", "Together these used 55 vCPU-minutes."]}}